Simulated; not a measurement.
{"formula": "BaPtTaO6", "space_group": "P312", "property": "relaxed structure and formation energy", "method": {"name": "r²SCAN", "program": "our DFT code", "known_error": "On oxides and halides in our tests, it missed measured formation enthalpies by 0.07 eV per atom and volumes by 1% on average. Its competing phases and elements may have used any of our builds. Put on one zero, their energies agreed within 0.13 meV per atom in nine of ten, but about one magnetic run in fifty ended in another state."}, "notes": ["A learned potential took the relaxation's first steps, and DFT finished it. No distortion of lower symmetry was looked for, except any that an order of spins or orbitals brings, so the crystal may be unstable against one.", "The values with spin–orbit coupling rest on a further run, with no atom moved and the spins started along c. All the others leave it out. In our tests on six compounds, our DFT code and VASP differed by 0.01 eV per atom on average in the coupling's effect on the formation energy.", "The hull is built from a list of measured and predicted phases of these elements, in the same method. Most of those were relaxed by a learned potential and then loosely by DFT, which in a few left the potential's cell as it was.", "In our tests the cohesive energies of 22 transition metals missed by 0.4 eV per atom on average, and a compound carries its elements' errors in proportion.", "The formation energy is relative to bcc Ba, fcc Pt, bcc Ta and O₂ molecules.", "Our list of phases has no other structure of this formula, so none was compared.", "Without a U, r²SCAN can turn an insulating oxide or halide with moments into a metal.", "The magnetic orders were compared without spin–orbit coupling, which is strong on Pt, and can change which is lowest.", "r²SCAN can give a metal moments that are too large, or that the real one lacks, and can choose the wrong order."], "caution": "Some of these results are doubtful; see the notes after them.", "structure": {"cell": {"a": 5.31, "c": 5.761}, "sites": [["Ba", "1a", 0, 0, 0], ["Pt", "1d", "1/3", "2/3", 0.5], ["Ta", "1f", "2/3", "1/3", 0.5], ["O", "6l", 0.3823, -0.0009, 0.6915]], "relaxed_in": "r²SCAN", "before_relaxation": {"source": "a calculated one from the Alexandria database", "space_group": "P312", "cell": {"a": 5.379, "c": 5.809}, "sites": [["Ba", "1a", 0, 0, 0], ["Pt", "1d", "1/3", "2/3", 0.5], ["Ta", "1f", "2/3", "1/3", 0.5], ["O", "6l", 0.3832, 0.0008, 0.6919]]}}, "values": {"formation_energy_eV_per_atom": -2.131, "energy_above_hull_meV_per_atom": 113, "cohesive_energy_eV_per_atom": 5.77, "band_gap_eV": 0.0, "states_at_fermi_level_per_eV_per_atom": 0.15, "unenhanced_sommerfeld_coefficient_mJ_per_K2_per_mol_of_atoms": 0.35, "density_g_per_cm3": 7.19, "volume_Å3_per_atom": 15.63, "magnetic_order": "ferromagnetic", "kind_of_order_is_decided_in_this_method": false, "net_moment_μB_per_formula_unit": 1.0, "formation_energy_with_spin_orbit_eV_per_atom": -2.149, "band_gap_with_spin_orbit_eV": 0.0, "states_at_fermi_level_with_spin_orbit_per_eV_per_atom": 0.25, "dimensions_of_bonding": 3, "is_polar": false, "nearest_neighbours_Å": {"Pt–O": 1.99, "Ta–O": 1.99, "Ba–O": 2.7}, "neighbours": {"Ba": "6 O at 2.70 Å [BaO₆ octahedron, angles 81 to 99°]", "Pt": "6 O at 1.99 Å [PtO₆ octahedron, angles 79 to 98°]", "Ta": "6 O at 1.99 Å [TaO₆ octahedron, angles 79 to 98°]", "O": "1 Pt at 1.99 Å, 1 Ta at 1.99 Å (Pt–O–Ta 101°) and 1 Ba at 2.70 Å"}, "shortest_distances_of_other_pairs_Å": {"Pt–Ta": 3.07}, "lowest_mixture_of_other_formulas": [{"formula": "Ba2Pt7O18", "space_group": "P-1", "share_of_atoms": 0.429, "formation_energy_eV_per_atom": -1.025, "structure_is_by_analogy": true}, {"formula": "BaTa2O6", "space_group": "Pbam", "share_of_atoms": 0.357, "formation_energy_eV_per_atom": -3.283, "structure_is_by_analogy": true}, {"formula": "Ba5Ta4O15", "space_group": "P-3m1", "share_of_atoms": 0.191, "formation_energy_eV_per_atom": -3.315, "structure_is_from": "the Materials Project"}, {"formula": "O2", "space_group": "C2/m", "share_of_atoms": 0.024, "formation_energy_eV_per_atom": -0.028, "structure_is_from": "the Materials Project"}], "energy_above_that_mixture_meV_per_atom": 113}, "notes_on_the_results": {"notes": ["The states at the Fermi level are averaged over about 0.1 eV. Its bands overlap so little that this average may be what gives it most of them, so they and the Sommerfeld coefficient are only rough.", "Through its 6 O, Ba shares corners with 6 Pt and 6 Ta. Through its 6 O, Pt shares edges with 3 Ta, and corners with 6 Ba. Through its 6 O, Ta shares edges with 3 Pt, and corners with 6 Ba.", "The magnetic order is undecided, since the lowest states are too close to rank with confidence.", "A distortion to a lower symmetry strains the crystal by up to 1.0% and shifts atoms by up to 0.04 Å, which is averaged out in the structure that is given. Before that averaging, Pt has 6 O (2 at 1.96, 2 at 1.99 and 2 at 2.01 Å).", "Any gap is under 0.05 eV, as the valence and conduction bands touch or nearly do. They are at most 0.01 eV apart.", "With spin–orbit coupling it has no gap, as the valence and conduction bands, of both spins together, overlap by at least 0.10 eV."]}, "run_times": {"relaxation_and_ground_state": ["The learned potential PET-MAD, first guess at the structure, which DFT may not use (9 atoms): 10 s on 4 vCPUs (AMD EPYC).", "Our DFT code, r²SCAN single point, 15 runs (9 atoms): from 8 s (294 k-points, light settings) to 24 s (216 k-points, spin-polarised, light settings) on 4 vCPUs (AMD EPYC), summing to 4.4 min.", "Our DFT code, r²SCAN single point, 12 runs (spin-polarised): from 8 s (18 atoms, 147 k-points, light settings) to 88 s (36 atoms, 72 k-points, light settings) on 16 vCPUs (AMD EPYC), summing to 4.8 min.", "Our DFT code, r²SCAN relaxation, 4 runs (spin-polarised): from 13 s (9 atoms, 7×7×7 k-mesh, 5 steps) to 50 s (18 atoms, 128 k-points, 8 steps) on 16 vCPUs (AMD EPYC), summing to 2.1 min.", "Our DFT code, r²SCAN single point with band energies, 5 runs (9 atoms, 700 k-points, spin-polarised): from 24 s (bands at 23 k-points) to 41 s (bands at 441 k-points) on 16 vCPUs (AMD EPYC), summing to 2.4 min.", "Our DFT code, r²SCAN single point with density of states (9 atoms, 180 k-points, 1,440-point k-mesh for the density of states, spin-polarised): 37 s on 16 vCPUs (AMD EPYC).", "Our DFT code, r²SCAN+SOC single point with density of states (9 atoms, 180 k-points, 1,440-point k-mesh for the density of states): 70 s on 16 vCPUs (AMD EPYC).", "Our DFT code, r²SCAN+SOC single point with band energies (9 atoms, 180 k-points, bands at 19 k-points): 29 s on 16 vCPUs (AMD EPYC).", "Together these used 3.4 vCPU-hours."]}}